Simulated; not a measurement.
{"formula": "Y2Ge2O7", "space_group": "C2/m", "property": "band gap under pressure", "method": {"name": "r²SCAN, from cells of slightly less and more volume with the shape and atoms relaxed, at 0 K", "program": "dft", "known_error": "In our tests of r²SCAN on nine mostly stiff crystals without moments, the gap's dE/d ln V was on average 1.0 eV from the measured one and its dE/dP 7 meV per GPa, though a soft crystal's error per GPa can be many times that."}, "notes": ["The remaining notes are on the crystal's structure and ground state.", "The gap in r²SCAN is typically 20 to 30% too narrow, by our tests."], "caution": "Some of these results are doubtful; see the notes after them.", "structure": {"cell": {"a": 7.004, "b": 9.136, "c": 4.956, "beta": 102.1}, "sites": [["Y", "4g", 0, 0.3058, 0], ["Ge", "4i", 0.2286, 0, 0.4104], ["O", "2c", 0, 0, 0.5], ["O", "4i", 0.3972, 0, 0.7241], ["O", "8j", 0.2399, 0.1578, 0.2139]], "relaxed_in": "r²SCAN", "starting_structure": "a calculated one from the Alexandria database"}, "values": {"gap_slope_with_pressure_meV_per_GPa": null, "gap_slope_with_log_volume_eV": null, "least_direct_gap_slope_with_log_volume_eV": null, "hydrostatic_bulk_modulus_GPa": 127}, "ground_state": {"method": "r²SCAN", "program": "dft", "energy_above_hull_meV_per_atom": 23, "band_gap_eV": 4.77, "magnetic_order": "none"}, "notes_on_the_results": {"notes": ["With 2% less and more volume (steps of 0.02 in ln V), and the shape and atoms relaxed, the pressure changes by +2.57 and −2.52 GPa, which is a bulk modulus of 127 GPa. Each 1% of volume changes a by 0.16%, b by 0.55% and c by 0.35%, and the angles too.", "The r²SCAN gap changes by +79 meV when squeezed and by −93 meV when stretched. Those make no single slope. The squeezed side alone gives a dE/d ln V of −3.94 eV and the stretched side −4.65, and neither counts as a result.", "The least direct gap changes by +79 meV when squeezed and by −93 meV when stretched. Those make no single slope. The squeezed side alone gives a dE/d ln V of −3.94 eV and the stretched side −4.65, and neither counts as a result.", "The remaining notes are on the crystal's structure and ground state.", "The crystal lies 23 meV per atom above another structure of this formula, one from the Materials Project in space group Fd-3m.", "Another structure of this formula, a measured one (COD 2016209) in space group P4_32_12, lies 14 meV per atom below the crystal."]}, "run_times": {"this_property": ["r²SCAN relaxation in a fixed cell, 9 runs (11 atoms, 288 k-points): from 10 s (2 steps) to 20 s (5 steps) on 16 vCPUs (AMD EPYC), summing to 2.2 min.", "r²SCAN single point with band energies, 3 runs (11 atoms, 60 k-points): from 12 s (bands at 74 k-points) to 15 s (bands at 66 k-points) on 4 vCPUs (AMD EPYC), summing to 40 s.", "Together these used 38 vCPU-minutes."]}}